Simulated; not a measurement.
{"formula": "Li2Pd3P", "space_group": "R-3m", "property": "relaxed structure and formation energy", "method": {"name": "r²SCAN", "program": "dft", "known_error": "On alloys and other crystals with few anions or none in our tests, it missed measured formation enthalpies by 0.05 eV per atom and volumes by 1.5% on average. Its competing phases and elements may have used any of our builds. Put on one zero, their energies agreed within 0.13 meV per atom in nine of ten, but about one magnetic run in fifty ended in another state."}, "notes": ["A learned potential took the relaxation's first steps, and DFT finished it. No distortion of lower symmetry was looked for, except any that an order of spins or orbitals brings, so the crystal may be unstable against one.", "The hull is built from a list of measured and predicted phases of these elements, in the same method. Most of those were relaxed by a learned potential and then loosely by DFT, which in a few left the potential's cell as it was.", "In our tests the cohesive energies of 22 transition metals missed by 0.4 eV per atom on average, and a compound carries its elements' errors in proportion.", "The states at the Fermi level are averaged over about 0.1 eV.", "The formation energy is relative to bcc Li, fcc Pd (ferromagnetic in r²SCAN, unlike the real metal; the moments lower that metal by about 10 meV per Pd atom) and black P (measured enthalpies usually start from red P or else from white P, which lies higher)."], "values": {"formation_energy_eV_per_atom": -0.615, "energy_above_hull_meV_per_atom": 45, "cohesive_energy_eV_per_atom": 3.76, "band_gap_eV": 0.0, "states_at_fermi_level_per_eV_per_atom": 0.29, "unenhanced_sommerfeld_coefficient_mJ_per_K2_per_mol_of_atoms": 0.68, "density_g_per_cm3": 6.65, "volume_Å3_per_atom": 15.15, "magnetic_order": "none", "dimensions_of_bonding": 3, "is_polar": false, "nearest_neighbours_Å": {"Pd–P": 2.38, "Li–Li": 2.68}, "neighbours": {"Li": "4 Li (1 at 2.68 and 3 at 3.25 Å), 9 Pd (3 at 2.73 and 6 at 3.02 Å) and 3 P at 3.16 Å", "Pd": "2 P at 2.38 Å (180° apart), 4 Pd at 2.71 Å and 6 Li (2 at 2.73 and 4 at 3.02 Å)", "P": "6 Pd at 2.38 Å and 6 Li at 3.16 Å"}, "lowest_mixture_of_other_formulas": [{"formula": "Li2Pd5P", "space_group": "Pbam", "share_of_atoms": 0.571, "formation_energy_eV_per_atom": -0.548, "structure_is_from": "Alexandria"}, {"formula": "LiPd3P", "space_group": "Cmce", "share_of_atoms": 0.238, "formation_energy_eV_per_atom": -0.615, "structure_is_by_analogy": true}, {"formula": "Li3P", "space_group": "P6_3/mmc", "share_of_atoms": 0.191, "formation_energy_eV_per_atom": -0.799, "structure_is_from": "the Materials Project"}], "energy_above_that_mixture_meV_per_atom": -3}, "structure": {"cell": {"a": 5.415, "c": 10.739}, "sites": [["Li", "6c", 0, 0, 0.3752], ["Pd", "9d", 0.5, 0, 0.5], ["P", "3a", 0, 0, 0]], "relaxed_in": "r²SCAN", "before_relaxation": {"source": "a calculated one from the Open Quantum Materials Database", "space_group": "R-3m", "cell": {"a": 5.475, "c": 10.672}, "sites": [["Li", "6c", 0, 0, 0.3761], ["Pd", "9d", 0.5, 0, 0.5], ["P", "3a", 0, 0, 0]]}}, "notes_on_the_results": {"notes": ["Through its 3 P, Li shares edges with 3 Li, and corners with 9 Li (Li–P–Li 118 to 180°). That count leaves out Pd.", "The crystal lies 45 meV per atom above another structure of this formula, one built by analogy with a form of Li₂Pd₃B, in space group P4_332. That structure has a formation energy of −0.660 eV per atom and 15.0 Å³ per atom, and is listed with 24 atoms in its primitive cell. On its own mesh of k-points, that structure's gap is zero in r²SCAN.", "The relaxed crystal is itself among the listed phases, one from OQMD.", "No lower state came from starting with parallel spins."]}, "run_times": {"relaxation_and_ground_state": ["The learned potential PET-MAD, first guess at the structure, which DFT may not use (6 atoms): 10 s on 4 vCPUs (AMD EPYC).", "r²SCAN single point, 5 runs (6 atoms): from 5 s to 18 s (both of those: 400 k-points, spin-polarised, light settings) on 4 vCPUs (Intel Xeon), summing to 52 s.", "r²SCAN relaxation (6 atoms, 500 k-points, 6 steps): 13 s on 4 vCPUs (Intel Xeon).", "r²SCAN single point with band energies (6 atoms, 8×8×8 k-mesh, bands at 241 k-points): 17 s on 4 vCPUs (Intel Xeon).", "Together these used 6.1 vCPU-minutes."]}}